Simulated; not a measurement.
{"formula": "CdO", "space_group": "P6_3mc", "property": "lattice thermal conductivity", "of": {"temperature_K": 600}, "method": {"name": "the phonons' Boltzmann equation with three-phonon, four-phonon and isotope scattering, and wave-like tunnelling between branches, on forces from r²SCAN", "program": "The DFT code, phono3py 4.13 and FourPhonon 1.3, with our own scripts for the force constants", "known_error": "In our tests near 300 K, some in PBEsol, crystals that were too anharmonic for this method or had imaginary modes came out at 0.3 to 4 times the measured value."}, "notes": ["Wavevectors q are in the reciprocal axes of the conventional cell.", "The remaining notes are on the crystal's structure and ground state.", "The gap of an oxide of Zn, Cd, In or tetravalent Sn in r²SCAN is often half the real one."], "caution": "Some of these results are doubtful; see the notes after them.", "structure": {"cell": {"a": 3.652, "c": 5.626}, "sites": [["Cd", "2b", "1/3", "2/3", 0], ["O", "2b", "1/3", "2/3", 0.3947]], "relaxed_in": "r²SCAN", "starting_structure": "a calculated one from the Open Quantum Materials Database"}, "values": {"conductivity_W_per_m_K": null}, "ground_state": {"method": "r²SCAN", "program": "dft", "energy_above_hull_meV_per_atom": 78, "magnetic_order": "none"}, "notes_on_the_results": {"notes": ["The conductivity isn't settled, since in displacements as large as thermal motion's at 600 K the cubic forces are 36.7% of the harmonic ones, and we trust force constants of the lattice at rest only up to 30%. Its phonons' widths are on average 3.7% of their frequencies. The fitted force constants give no imaginary phonon.", "The solution itself came to 5.91 W/(m K), as a mean over directions. That and the figures below may be far off, and count as no values. In our tests, crystals that were too anharmonic mostly came out at 0.4 to 0.9 times their measured conductivities, but CuI at 4 times. The force constants were fitted to the forces in 108 randomly displaced supercells, without the long-range forces of Born charges, for which the crystal's gap in r²SCAN is too narrow.", "By direction, the solution came to 5.11 W/(m K) in the plane of a and b, and 7.50 along c.", "The heat capacity is 2.44 MJ/(m³ K). In displacements as large as classical thermal motion's, the cubic forces are 37% of the harmonic ones. The strongest bonds set that figure, which says little of a loosely held atom. Over all the modes, most of which carry little heat, the phonons' widths are on average 3.7% of their frequencies, and would be 2.3% without four-phonon scattering. Four-phonon collisions make 31% of the scattering of those that carry the heat.", "Half of the heat is carried by phonons below 61 cm⁻¹, and nine tenths below 142, in a spectrum that reaches 487 and whose widest gap runs from 183 to 302. Half is carried by free paths of over 9.5 nm, in modes that hold 7.3% of the heat capacity. Half is carried by phonons that are faster than 1.9 km/s, and half by those that live longer than 4.8 ps. These medians follow whichever modes still carry the heat, so more scattering can raise them.", "By frequency, 26% of the heat is carried below 40 cm⁻¹, and from there, in steps of 20 cm⁻¹, the shares are 24, 23, 11, 4, 3, 3 and 3%, with 4% above 180. By branch, counted from the lowest at each wavevector, the first 6 carry 17, 25, 26, 13, 12 and 3%, and the other 6 together 4%.", "These are the 8 modes with the largest shares of the heat on this mesh of 3,971 wavevectors, each with its number of equivalent wavevectors, its frequency, speed and lifetime, and their joint share: branch 3 at q = (1/19, 0, 0), ×6, 25 cm⁻¹, 4.5 km/s, 82 ps, 4.9%; branch 3 at q = (1/19, 0, 1/11), ×12, 33 cm⁻¹, 4.3 km/s, 41 ps, 4.0%; branch 3 at q = (0, 0, 1/11), ×2, 21 cm⁻¹, 4.0 km/s, 120 ps, 2.2%; branch 3 at q = (1/19, 1/19, 1/11), ×12, 48 cm⁻¹, 4.3 km/s, 14 ps, 1.2%; branch 3 at q = (1/19, 0, 2/11), ×12, 49 cm⁻¹, 4.0 km/s, 16 ps, 1.1%; branch 3 at q = (2/19, 0, 1/11), ×12, 54 cm⁻¹, 4.4 km/s, 12 ps, 0.9%; branch 3 at q = (1/19, 1/19, 0), ×6, 43 cm⁻¹, 4.3 km/s, 20 ps, 0.9%; branch 4 at q = (2/19, 1/19, 1/11), ×24, 69 cm⁻¹, 4.0 km/s, 6.1 ps, 0.8%. The modes nearest Γ also stand for the longer waves that the mesh misses, so their shares, and those of the lowest frequencies, depend on the mesh. The four-phonon rates are sampled at random, so the lifetime and share of a mode that is scattered mostly that way can be far off.", "It would be 54% higher without four-phonon scattering, 1% higher with one isotope of each element, and 8% lower by relaxation times, which treat every collision as resisting the flow. Tunnelling between modes gives 3% of it, or 0.15 W/(m K), which is left out of the shares of the heat above. Our own correction for the longest sound waves, which phono3py's mesh samples poorly, gives 6% of the conductivity. In grains of 100 nm, whose walls scatter every phonon, it is 4.73 W/(m K), or 80% as much. That includes 0.15 W/(m K) of tunnelling, which was calculated again with the walls' scattering added to the modes' widths. Of the heat in those grains, tunnelling aside, half is carried below 66 cm⁻¹ and nine tenths below 154, and the lowest three branches carry 62%. With tunnelling, the conductivity within such a grain is 4.02 W/(m K) along a, 4.02 along b and 6.16 along c.", "By the fitted force constants, the lowest optical mode at Γ is 58 cm⁻¹, moving the atoms mostly perpendicular to c, with 90% of its kinetic energy on Cd and 10% on O; and the lowest mode of the waves that double the cell, at A, is 43 cm⁻¹, moving the atoms mostly perpendicular to c, with 89% of its kinetic energy on Cd and 11% on O. A mode can be low because its atoms are heavy, so these shares needn't show which atom is held most loosely.", "A separate calculation of its harmonic spectrum, by frozen waves, found no imaginary mode at its own wavevectors.", "The remaining notes are on the crystal's structure and ground state.", "The crystal's relaxation began in space group Cmc2_1 with 4 atoms in the primitive cell, and ended within 0.03 Å of the higher symmetry of space group P6_3mc.", "Started from a learned potential's guess instead, DFT relaxes the crystal into another form, with space group P6_3/mmc and 15.32 Å³ per atom, which is 30 meV per atom lower.", "The crystal lies 78 meV per atom above another structure of this formula, a measured one (COD 9006671) in space group Fm-3m."]}, "run_times": {"this_property": ["Drawing of randomly displaced supercells: 1 s on 4 vCPUs (AMD EPYC).", "r²SCAN single point, 100 runs: from 5 s (16 atoms, 98 k-points) to 38 s (32 atoms, 96 k-points) on 16 vCPUs, summing to 24 min.", "r²SCAN single point, 12 runs (16 atoms): from 19 s (4×4×4 k-mesh) to 29 s (63 k-points) on 4 vCPUs (AMD EPYC), summing to 5.0 min.", "phono3py and FourPhonon, phonon Boltzmann transport with three-phonon scattering and randomly sampled four-phonon processes, after a fit of force constants to given forces (4 atoms, 3,971 three-phonon q-points): 5.5 min on 16 vCPUs (AMD EPYC).", "Together these used 8.2 vCPU-hours."]}}